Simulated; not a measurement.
{"formula": "Y2Au3Al4Si2", "space_group": "Cmmm", "property": "Mössbauer parameters", "of": {"nucleus": "197Au"}, "method": {"name": "r²SCAN", "program": "dft", "known_error": "Those of linear gold(I) were 11 to 38% too small, and those of square-planar gold(III) up to 1.9 mm/s off, most of all where the measured one is near zero."}, "notes": ["Spin–orbit coupling is left out, which can move the gradients at and beside Au. In our tests it moved some heavy elements' by next to nothing, and Bi's in Bi₂Se₃ by over half.", "Where the asymmetry is near 1, the signs and Vzz's axis say little.", "The line was fitted to shifts from −1.47 to +2.45 mm/s, so one outside that range may be further off."], "caution": "Some of these results are doubtful; see the notes after them.", "structure": {"cell": {"a": 4.203, "b": 24.017, "c": 4.142}, "sites": [["Y", "4i", 0, 0.1798, 0], ["Au", "2a", 0, 0, 0], ["Au", "4j", 0, 0.3743, 0.5], ["Al", "4i", 0, 0.4374, 0], ["Al", "4j", 0, 0.0644, 0.5], ["Si", "4j", 0, 0.274, 0.5]], "relaxed_in": "r²SCAN", "starting_structure": "a calculated one, made by putting other elements into a structure from the Materials Project or the Crystallography Open Database and relaxing it with the learned potential PET-OMat"}, "values": {"sites": {"Au1": {"isomer_shift_mm_per_s": null, "quadrupole_splitting_mm_per_s": 0.86, "Vzz_1e21_V_per_m2": 8.09, "asymmetry": 0.06, "Vzz_axis": "along b"}, "Au2": {"isomer_shift_mm_per_s": null, "quadrupole_splitting_mm_per_s": -1.02, "Vzz_1e21_V_per_m2": -8.63, "asymmetry": 0.84, "Vzz_axis": "along b (towards a neighbouring Si)"}}}, "ground_state": {"method": "r²SCAN", "program": "dft", "energy_above_hull_meV_per_atom": 0, "magnetic_order": "none"}, "notes_on_the_results": {"notes": ["The parameters are for atoms at rest. Velocities are for the γ ray of 77.3 keV. The splitting has the sign of eQVzz, for the ground level's tabulated quadrupole moment Q of +547 mb (Stone, IAEA, INDC(NDS)-0833, 2021). A site's number counts its element's sites in the structure's order.", "At Au1 the isomer shift comes out as +5.90 mm/s.", "At Au1, a coarser mesh of k-points changes the quadrupole splitting by 0.10 mm/s.", "At Au2 the isomer shift comes out as +5.06 mm/s.", "At Au2, a coarser mesh of k-points changes the quadrupole splitting by 0.11 mm/s.", "By Löwdin's projections in the DFT code, Au1's d orbitals hold 9.50 electrons, and dxy + dx²−y² − (dxz + dyz)/2 − dz² is 0.00, with z along the axis of Vzz; Au2's d orbitals hold 9.52 electrons, and dxy + dx²−y² − (dxz + dyz)/2 − dz² is +0.05, with z along the axis of Vzz. These counts move charge from anions to cations, so they compare only between sites with like neighbours, and to about 0.03 electron. A positive imbalance makes Vzz more positive, but uneven p orbitals, which aren't counted, often outweigh it.", "The isomer shift is against a source in Pt, from the density at the nucleus by a straight line that is fitted to the measured shifts of 12 sites. It misses those by nearly a fifth of their range, so the shift isn't given as a value."]}, "run_times": {"this_property": ["r²SCAN single point with electric field gradients (11 atoms, 900 k-points): 80 s on 4 vCPUs (Intel Xeon).", "r²SCAN single point with electric field gradients on a coarser k-mesh as a check (11 atoms, 384 k-points): 30 s on 4 vCPUs (Intel Xeon).", "r²SCAN single point (11 atoms, 384 k-points): 27 s on 4 vCPUs (AMD EPYC).", "Together these used 9.1 vCPU-minutes."]}}